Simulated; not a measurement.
{"formula": "Cr3Rh4Ge", "space_group": "I4/mmm", "property": "relaxed structure and formation energy", "method": {"name": "r²SCAN", "program": "dft", "known_error": "On magnetic metals in our tests, it missed measured formation enthalpies by 0.08 eV per atom and volumes by 2% on average. Its competing phases and elements may have used any of our builds. Put on one zero, their energies agreed within 0.13 meV per atom in nine of ten, but about one magnetic run in fifty ended in another state."}, "notes": ["A learned potential took the relaxation's first steps, and DFT finished it. No distortion of lower symmetry was looked for, except any that an order of spins or orbitals brings, so the crystal may be unstable against one.", "In our tests the cohesive energies of 22 transition metals missed by 0.4 eV per atom on average, and a compound carries its elements' errors in proportion.", "The states at the Fermi level are averaged over about 0.1 eV.", "A label such as Cr1 counts that element's sites, in the structure's order.", "The formation energy is relative to antiferromagnetic bcc Cr, fcc Rh and diamond Ge.", "Our list of phases has no other structure of this formula, so none was compared.", "r²SCAN puts the magnetic metals Cr, Fe and Co too low in energy beside many of their compounds, so one that has been made can seem unstable, most of all where that element is among its competing phases. In our tests, the formation energies of CoSb, Co₂P, Zr₂Co, HfCo₂, FeGe, FeSi and Cr₃Si lay about 0.1 to 0.2 eV per atom above measured ones, but those of Pt's alloys with Cr or Fe (CrPt₃, FePt, FePt₃ and Fe₃Pt) lay about as far below.", "r²SCAN can give a metal moments that are too large, or that the real one lacks, and can choose the wrong order.", "r²SCAN's large moments on Cr made several metals' volumes over 5% too large in our tests."], "structure": {"cell": {"a": 3.917, "c": 14.227}, "sites": [["Cr", "2a", 0, 0, 0], ["Cr", "4e", 0, 0, 0.2512], ["Rh", "8g", 0, 0.5, 0.1218], ["Ge", "2b", 0, 0, 0.5]], "relaxed_in": "r²SCAN", "before_relaxation": {"source": "a calculated one from the Alexandria database", "space_group": "I4/mmm", "cell": {"a": 3.84, "c": 14.625}, "sites": [["Cr", "2a", 0, 0, 0], ["Cr", "4e", 0, 0, 0.2535], ["Rh", "8g", 0, 0.5, 0.1296], ["Ge", "2b", 0, 0, 0.5]]}}, "values": {"formation_energy_eV_per_atom": -0.294, "energy_above_hull_meV_per_atom": 7, "cohesive_energy_eV_per_atom": 4.81, "band_gap_eV": 0.0, "states_at_fermi_level_per_eV_per_atom": 0.72, "unenhanced_sommerfeld_coefficient_mJ_per_K2_per_mol_of_atoms": 1.69, "density_g_per_cm3": 9.74, "volume_Å3_per_atom": 13.64, "magnetic_order": "antiferromagnetic", "kind_of_order_is_decided_in_this_method": true, "net_moment_μB_per_formula_unit": 0.0, "dimensions_of_bonding": 3, "is_polar": false, "nearest_neighbours_Å": {"Cr–Rh": 2.61, "Rh–Ge": 2.61}, "neighbours": {"Cr1": "8 Rh at 2.61 Å and 4 Ge at 2.77 Å [cuboctahedron]", "Cr2": "8 Rh (4 at 2.67 and 4 at 2.69 Å) and 4 Cr at 2.77 Å [cuboctahedron]", "Rh": "6 Cr (2 at 2.61, 2 at 2.67 and 2 at 2.69 Å), 2 Ge at 2.61 Å and 4 Rh at 2.77 Å [cuboctahedron]", "Ge": "8 Rh at 2.61 Å and 4 Cr at 2.77 Å [cuboctahedron]"}, "shortest_distances_of_other_pairs_Å": {"Ge–Ge": 3.92}, "lowest_mixture_of_other_formulas": [{"formula": "CrRh", "space_group": "Pmma", "share_of_atoms": 0.5, "formation_energy_eV_per_atom": -0.159, "structure_is_by_analogy": true}, {"formula": "Rh2CrGe", "space_group": "I4/mmm", "share_of_atoms": 0.5, "formation_energy_eV_per_atom": -0.443, "structure_is_by_analogy": true}], "energy_above_that_mixture_meV_per_atom": 7}, "notes_on_the_results": {"notes": ["The hull is built from a list of measured and predicted phases of these elements, in the same method. Most of those were relaxed by a learned potential and then loosely by DFT, which in a few left the potential's cell as it was. Where a further search of such a phase's structure and magnetic order ended lower and lowers the hull, that result counts."]}, "run_times": {"relaxation_and_ground_state": ["The learned potential PET-OMat, first guess at the structure, which DFT may not use (8 atoms): 9 s on 4 vCPUs (AMD EPYC).", "r²SCAN single point, 15 runs (spin-polarised): from 8 s (8 atoms, 100 k-points) to 21 s (8 atoms, 800 k-points) on 4 vCPUs (AMD EPYC), summing to 3.6 min.", "r²SCAN single point, 6 runs (16 atoms, spin-polarised): from 10 s (200 k-points, light settings) to 15 s (288 k-points, light settings) on 16 vCPUs (AMD EPYC), summing to 77 s.", "r²SCAN relaxation, 3 runs (spin-polarised): from 15 s (16 atoms, 243 k-points, 7 steps) to 20 s (8 atoms, 400 k-points, 10 steps) on 16 vCPUs (AMD EPYC), summing to 53 s.", "r²SCAN single point with band energies (16 atoms, 392 k-points, bands at 123 k-points, spin-polarised): 28 s on 16 vCPUs (AMD EPYC).", "Together these used 57 vCPU-minutes."]}}